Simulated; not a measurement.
{"formula": "ZnO", "space_group": "P6_3mc", "property": "vacancy", "of": {"defect": "O vacancy", "charge": 0}, "method": {"name": "r²SCAN supercell, relaxed in a fixed cell", "program": "dft", "known_error": "In 25 pure metals the vacancy's energy was 0.3 eV from the measured one on average and up to 1.1 eV off, and O's in twelve oxides 0.8 eV and up to 1.9; no alloy or metallic compound was checked, and of magnetic compounds only two oxides, whose O vacancies were 0.3 and 0.9 eV too high."}, "notes": ["It is in a supercell of 64 atoms that repeats every 10.0 Å.", "In the compound the chemical potential of O is at most its element's, and wherever it is lower, the vacancy costs less by as much.", "Only the neutral defect was calculated, though in a crystal with a gap a charged one may cost less.", "The remaining notes are on the crystal's structure and ground state.", "The gap of an oxide of Zn, Cd, In or tetravalent Sn in r²SCAN is often half the real one."], "values": {"formation_energy_with_its_atom_put_in_its_element_eV": 4.1, "the_same_with_no_atom_moved_eV": 4.5, "element_as": "O₂ molecules", "change_of_net_moment_muB": 0.0}, "structure": {"cell": {"a": 3.236, "c": 5.21}, "sites": [["Zn", "2b", "1/3", "2/3", 0], ["O", "2b", "1/3", "2/3", 0.3798]], "relaxed_in": "r²SCAN", "starting_structure": "a measured one from the Crystallography Open Database"}, "ground_state": {"method": "r²SCAN", "program": "dft", "energy_above_hull_meV_per_atom": 0, "magnetic_order": "none"}, "notes_on_the_results": {"notes": ["Relaxing moves the nearest atoms: 4 Zn by 0.22 Å inwards on average.", "The crystal's gap in r²SCAN is 1.24 eV, and the vacancy leaves no level deep in it, and no free electrons or holes. Its filled levels lie up to about 0.1 eV above the valence band, so any electrons that it frees lie there or lower.", "A learned potential (PET-OMat) gave DFT its first guess, and found no other low minimum by pushing the atoms around this vacancy."]}, "run_times": {"this_property": ["The learned potential PET-OMat, relaxations of a supercell with a vacancy (63 atoms, 1 defect position): 37 s on 16 vCPUs (AMD EPYC).", "r²SCAN relaxation in a fixed cell, 2 runs (2×2×2 k-mesh, 4 steps): 1.7 min (64 atoms) and 2.4 min (63 atoms) on 16 vCPUs.", "r²SCAN single point, 3 runs (63 atoms): from 26 s (2×2×2 k-mesh, spin-polarised) to 63 s (3×3×3 k-mesh) on 16 vCPUs (AMD EPYC), summing to 2.5 min.", "r²SCAN single point, 3 runs: from 6 s (4 atoms, 128 k-points) to 1.7 min (63 atoms, 2×2×2 k-mesh) on 4 vCPUs (Intel Xeon), summing to 2.0 min.", "Together these used 2.1 vCPU-hours.", "Its runs, timed or not, include those on the perfect crystal, but not any shared ones behind its element's energy."]}}